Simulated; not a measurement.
{"formula": "SrY6Te8", "space_group": "Fm-3m", "property": "Bader charges", "method": {"name": "r²SCAN+rVV10, with Bader's analysis of the density", "program": "our DFT code", "known_error": "In our tests on over 100 crystals, our DFT code's and VASP's mean charges of an element differed by 0.01 e in the median, and by about 0.3 e at most, in perchlorates, where our DFT code's match a calculation with all the electrons."}, "notes": ["Sites are numbered by element in the order of the structure's list, and are given only where an element's atoms differ by 0.05 e or more.", "A Bader charge is not an oxidation state: in a salt it's usually smaller, and in an alloy it also counts how the atoms share the space.", "Our own script averages the atoms' charges, and gives any maximum of the density on a bond between two like atoms of a non-metal or metalloid to those atoms.", "Electrons between the atoms, as in an electride, count as an atom's unless the density has a maximum there.", "The values leave out spin–orbit coupling."], "structure": {"cell": {"a": 12.303}, "sites": [["Sr", "4a", 0, 0, 0], ["Y", "24d", 0, 0.25, 0.25], ["Te", "8c", 0.25, 0.25, 0.25], ["Te", "24e", 0.2628, 0, 0]], "relaxed_in": "r²SCAN+rVV10", "starting_structure": "a calculated one from the Alexandria database"}, "values": {"mean_charges_e": {"Sr": 1.39, "Y": 1.71, "Te": -1.46}, "charges_of_unlike_sites_e": {"Te1": -1.6, "Te2": -1.41}, "mean_basin_volumes_Å3": {"Sr": 18.9, "Y": 17.1, "Te": 43.0}}, "ground_state": {"method": "r²SCAN+rVV10", "program": "our DFT code", "energy_above_hull_meV_per_atom": 42, "magnetic_order": "none"}, "run_times": {"this_property": ["Our DFT code, r²SCAN+rVV10 single point with Bader charges (15 atoms, 6×6×6 k-mesh): 78 s on 4 vCPUs (Intel Xeon)."]}}